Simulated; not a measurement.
{"formula": "RbSrCdBr5", "space_group": "C2/c", "property": "refractive index and optical absorption", "method": {"name": "r²SCAN+rVV10 by independent particles, moved to HSE06's gap, without excitons, local fields, phonons or spin–orbit coupling", "program": "dft", "known_error": "In our tests on 54 crystals with direct gaps over 1.2 eV, it missed the refractive index measured below the gap by 3% on average, while Abbe numbers were about a quarter too high, and absorption near the edge was often only half the measured."}, "notes": ["The onsets rest on HSE06's gap, which is too narrow in such halides, and leave out excitons, which lower a real edge and so take back part of that error. In our tests on five, that gap lay from 1.5 eV under the measured edge of absorption to 0.3 above it.", "The remaining notes are on the crystal's structure and ground state.", "The gap of a halide in r²SCAN+rVV10 is typically 25 to 35% too narrow, by our tests."], "caution": "Some of these results are doubtful; see the notes after them.", "structure": {"cell": {"a": 9.601, "b": 13.049, "c": 10.466, "beta": 112.29}, "sites": [["Rb", "4e", 0, 0.3541, 0.25], ["Sr", "4a", 0, 0, 0], ["Cd", "4e", 0, 0.6816, 0.25], ["Br", "4e", 0, 0.0994, 0.25], ["Br", "8f", 0.1302, 0.2099, 0.6191], ["Br", "8f", 0.1748, 0.4344, 0.9528]], "relaxed_in": "r²SCAN+rVV10", "starting_structure": "a calculated one from the Alexandria database"}, "values": {"refractive_index_at_long_wavelengths": 1.71, "electronic_permittivity": 2.93, "refractive_index_at_589_nm": 1.75, "refractive_index_at_589_nm_by_polarisation": {"nearly perpendicular to the bc plane": 1.73, "along b": 1.75, "at 6° from c": 1.76}, "birefringence_at_long_wavelengths": 0.028, "birefringence_at_589_nm": 0.031, "abbe_number": 30, "onset_of_direct_absorption_at_1_per_μm_eV": 4.67, "onset_above_band_gap_eV": 0.07, "onset_of_direct_absorption_at_10_per_μm_eV": 5.29, "direct_absorption_at_589_nm_per_μm": 0, "efficiency_of_an_ideal_solar_cell_0.5_μm_thick_by_direct_absorption_percent": 0.0}, "ground_state": {"method": "r²SCAN+rVV10", "program": "dft", "energy_above_hull_meV_per_atom": 80, "magnetic_order": "none"}, "notes_on_the_results": {"notes": ["Every transition is moved up by 0.70 eV, which makes the least direct gap 4.60 eV, as in HSE06. That is also its band gap.", "The transition across r²SCAN+rVV10's least direct gap, at Γ, is allowed: its Kane energy 2|p|²/m is 1.81 eV, as a mean over polarisations.", "Some polarisation reaches 1 per μm at 4.61 eV, and at 4.79 eV all of them do, a spread of 0.18 eV. The first polarisation lies at 54° from c and the last along b, 90° apart.", "Up to 12 eV, the mean ε₂, smoothed by 0.1 eV, has peaks of 2.1 at 5.9 eV, 4.3 at 7.8 eV and 3.5 at 10.2 eV.", "Spin–orbit coupling, which is left out, narrows the least direct gap by 0.12 eV, and may move the onsets by as much."]}, "run_times": {"this_property": ["HSE06 single point with band energies (16 atoms, 12 k-points, bands at 3 k-points): 17 s on 16 vCPUs (Intel Xeon).", "r²SCAN+rVV10 single point with independent-particle optics (16 atoms, 30 k-points, 186 bands, k·p interpolation between the k-points): 2.1 min on 4 vCPUs (Intel Xeon).", "r²SCAN+rVV10 single point with independent-particle optics (16 atoms, 30 k-points, 1 k-point for the optics, 57 empty bands): 65 s on 4 vCPUs (Intel Xeon).", "Together these used 17 vCPU-minutes."]}}